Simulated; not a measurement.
{"formula": "Cs3NpO4(OH)2·3H2O", "space_group": "C2/c", "property": "surface energy and band edges", "of": {"face": "(1 1 0)", "terminations": ["H, with O (out of O2H) at 0.51 Å and H at 0.83 Å beneath it as cut", "OH (out of O2H), with H at 0.23 Å, O at 0.46 Å and CsOH at 1.20 Å beneath it as cut"]}, "method": {"name": "r²SCAN on a slab", "program": "dft"}, "notes": ["The cut isn't flat, but goes round some atoms.", "The slab's two sides differ, so its energy and stress are their means, and any pair of numbers is in the order of the terminations.", "The slab is bare and stoichiometric. A learned potential (PET-OMat) chose its cut.", "The values leave out spin–orbit coupling.", "The remaining notes are on the crystal's structure and ground state.", "Where empty 5f levels set the gap, that in r²SCAN can be far narrower than a hybrid functional's, and we haven't tested it against measurement.", "With spin–orbit coupling a gap in r²SCAN is usually too narrow, so it needn't be nearer the real one than the gap without."], "caution": "Some of these results are doubtful; see the notes after them.", "values": {"mean_surface_energy_J_per_m2": null, "ionisation_energy_eV": null, "electron_affinity_eV": null}, "structure": {"cell": {"a": 12.582, "b": 11.5, "c": 8.035, "beta": 92.24}, "sites": [["Cs", "4e", 0, 0.0633, 0.25], ["Cs", "8f", 0.1993, 0.4089, 0.4539], ["Np", "4c", 0.25, 0.25, 0], ["O", "4e", 0, 0.5193, 0.25], ["O", "8f", 0.0715, 0.1839, 0.5817], ["O", "8f", 0.0784, 0.3436, 0.9929], ["O", "8f", 0.186, 0.1238, 0.8817], ["O", "8f", 0.2215, 0.1797, 0.2037], ["H", "8f", 0.0139, 0.2424, 0.5647], ["H", "8f", 0.0303, 0.4275, 0.838], ["H", "8f", 0.0592, 0.385, 0.0921], ["H", "8f", 0.097, 0.186, 0.6975]], "relaxed_in": "r²SCAN", "starting_structure": "a calculated one from the Materials Project", "slab": {"atoms": 126, "thickness_A": 25.5, "surface_cell": {"a": 8.03, "b": 8.52, "gamma": 88.3}}}, "ground_state": {"method": "r²SCAN", "program": "dft", "energy_above_hull_meV_per_atom": 0, "magnetic_order": "none"}, "notes_on_the_results": {"notes": ["As cut, the slab has an electric field inside, from a polar cut or from charge that passes between its sides, and it wasn't relaxed. Another termination of this face needn't have one. Such a field tilts a slab's levels, and makes its energy depend on its thickness. So its figures are unreliable, and none is given as a value.", "The cut breaks 16.1 Cs–O (3.11 to 3.52 Å) bonds per nm², besides 4.4 Cs–O (3.62 Å) contacts and 5.8 H···O (1.67 to 2.15 Å) hydrogen bonds, for the two new faces together."], "on_the_method": {"known_error": "None applies, since it gives no value."}}, "run_times": {"this_property": ["The learned potential PET-OMat, first guess at the structure, which DFT may not use (42 atoms): 16 s on 4 vCPUs (AMD EPYC).", "The learned potential PET-OMat, screening and relaxations of candidate slabs, 6 runs: from 2.5 min (at most 128 atoms, 1 face) to 18 min (at most 128 atoms, 13 faces) on 16 vCPUs, summing to 41 min.", "r²SCAN relaxation in a fixed cell, 8 runs (4 k-points, cell with vacuum): from 5.2 min (84 atoms, 9 steps) to 13 min (126 atoms, 8 steps) on 16 vCPUs (AMD EPYC), summing to 76 min.", "r²SCAN single point, 24 runs: from 8 s (42 atoms, 3×3×3 k-mesh) to 80 min (126 atoms, 49 k-points, cell with vacuum) on 16 vCPUs (AMD EPYC), summing to 4.0 h.", "r²SCAN single point (126 atoms, 9 k-points, cell with vacuum): 4.3 min on 32 vCPUs (Intel Xeon).", "r²SCAN single point with band energies, 5 runs: from 12 s (42 atoms, 18 k-points, bands at 1 k-point) to 7.3 min (126 atoms, 6 k-points, bands at 17 k-points, cell with vacuum) on 16 vCPUs (AMD EPYC), summing to 23 min.", "r²SCAN single point with band energies (42 atoms, 16 k-points, bands at 1 k-point): 36 s on 4 vCPUs (AMD EPYC).", "HSE06 single point, 4 runs: from 1.8 min (42 atoms, 16 k-points) to 40 min (84 atoms, 4 k-points, cell with vacuum) on 32 vCPUs (AMD EPYC), summing to 99 min.", "HSE06 single point (84 atoms, 4 k-points, cell with vacuum): 51 min on 16 vCPUs (AMD EPYC).", "Together these used 170 vCPU-hours.", "These runs were for 7 cuts of its faces together."]}}